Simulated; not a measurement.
{"formula": "Ba2SrCaPt", "space_group": "P4/mmm", "property": "relaxed structure and formation energy", "method": {"name": "r²SCAN", "program": "our DFT code", "known_error": "On alloys and other crystals with few anions or none in our tests, it missed measured formation enthalpies by 0.05 eV per atom and volumes by 1.5% on average. Its competing phases and elements may have used any of our builds. Put on one zero, their energies agreed within 0.13 meV per atom in nine of ten, but about one magnetic run in fifty ended in another state."}, "notes": ["A learned potential took the relaxation's first steps, and DFT finished it. No distortion of lower symmetry was looked for, except any that an order of spins or orbitals brings, so the crystal may be unstable against one.", "The values with spin–orbit coupling rest on a further run, with no atom moved. All the others leave it out. In our tests on six compounds, our DFT code and VASP differed by 0.01 eV per atom on average in the coupling's effect on the formation energy.", "The hull is built from a list of measured and predicted phases of these elements, in the same method. Most of those were relaxed by a learned potential and then loosely by DFT, which in a few left the potential's cell as it was.", "In our tests the cohesive energies of 22 transition metals missed by 0.4 eV per atom on average, and a compound carries its elements' errors in proportion.", "The states at the Fermi level are averaged over about 0.1 eV.", "The formation energy is relative to bcc Ba, fcc Sr (ferromagnetic in r²SCAN, unlike the real metal; the moments lower that metal by about 8 meV per Sr atom), fcc Ca and fcc Pt.", "Our list of phases has no other structure of this formula, so none was compared."], "structure": {"cell": {"a": 6.284, "c": 5.83}, "sites": [["Ba", "2e", 0, 0.5, 0.5], ["Sr", "1a", 0, 0, 0], ["Ca", "1c", 0.5, 0.5, 0], ["Pt", "1d", 0.5, 0.5, 0.5]], "relaxed_in": "r²SCAN", "before_relaxation": {"source": "a calculated one from the Alexandria database", "space_group": "P4/mmm", "cell": {"a": 6.322, "c": 5.805}, "sites": [["Ba", "2e", 0, 0.5, 0.5], ["Sr", "1a", 0, 0, 0], ["Ca", "1c", 0.5, 0.5, 0], ["Pt", "1d", 0.5, 0.5, 0.5]]}}, "values": {"formation_energy_eV_per_atom": -0.435, "energy_above_hull_meV_per_atom": 57, "cohesive_energy_eV_per_atom": 3.16, "band_gap_eV": 0.0, "states_at_fermi_level_per_eV_per_atom": 0.72, "unenhanced_sommerfeld_coefficient_mJ_per_K2_per_mol_of_atoms": 1.69, "density_g_per_cm3": 4.31, "volume_Å3_per_atom": 46.05, "magnetic_order": "none", "formation_energy_with_spin_orbit_eV_per_atom": -0.406, "band_gap_with_spin_orbit_eV": 0.0, "states_at_fermi_level_with_spin_orbit_per_eV_per_atom": 0.73, "dimensions_of_bonding": 3, "is_polar": false, "nearest_neighbours_Å": {"Ca–Pt": 2.91, "Ba–Pt": 3.14, "Ba–Sr": 4.29}, "neighbours": {"Ba": "2 Pt at 3.14 Å (180° apart), 4 Sr at 4.29 Å and 4 Ca at 4.29 Å", "Sr": "8 Ba at 4.29 Å and 4 Ca at 4.44 Å [cuboctahedron]", "Ca": "2 Pt at 2.91 Å (180° apart), 8 Ba at 4.29 Å and 4 Sr at 4.44 Å", "Pt": "2 Ca at 2.91 Å and 4 Ba at 3.14 Å"}, "lowest_mixture_of_other_formulas": [{"formula": "Ba3Pt", "space_group": "R-3", "share_of_atoms": 0.339, "formation_energy_eV_per_atom": -0.579, "structure_is_from": "our own calculations"}, {"formula": "Ca7Pt3", "space_group": "Pnma", "share_of_atoms": 0.286, "formation_energy_eV_per_atom": -0.769, "structure_is_by_analogy": true}, {"formula": "Sr6Pt", "space_group": "Pnma", "share_of_atoms": 0.207, "formation_energy_eV_per_atom": -0.349, "structure_is_from": "Alexandria"}, {"formula": "Ba13Sr2", "space_group": "P-1", "share_of_atoms": 0.168, "formation_energy_eV_per_atom": -0.022, "structure_is_from": "Alexandria"}], "energy_above_that_mixture_meV_per_atom": 57}, "notes_on_the_results": {"notes": ["No lower state came from starting with parallel or opposed spins."]}, "run_times": {"relaxation_and_ground_state": ["The learned potential PET-MAD, first guess at the structure, which DFT may not use (5 atoms): 11 s on 4 vCPUs (Intel Xeon).", "Our DFT code, r²SCAN single point, 8 runs: from 6 s (5 atoms, 128 k-points, light settings) to 39 s (10 atoms, 64 k-points, spin-polarised, light settings) on 4 vCPUs (AMD EPYC), summing to 2.7 min.", "Our DFT code, r²SCAN relaxation (5 atoms, 180 k-points, 5 steps): 18 s on 4 vCPUs (AMD EPYC).", "Our DFT code, r²SCAN relaxation (5 atoms, 384 k-points, 4 steps): 8 s on 16 vCPUs (AMD EPYC).", "Our DFT code, r²SCAN single point with band energies (5 atoms, 200 k-points, bands at 113 k-points): 13 s on 4 vCPUs (AMD EPYC).", "Our DFT code, r²SCAN single point with density of states (5 atoms, 5×5×5 k-mesh, 10×10×10 k-mesh for the density of states): 13 s on 4 vCPUs (AMD EPYC).", "Our DFT code, r²SCAN+SOC single point with density of states (5 atoms, 5×5×5 k-mesh, 10×10×10 k-mesh for the density of states): 9 s on 16 vCPUs (AMD EPYC).", "Together these used 19 vCPU-minutes."]}}